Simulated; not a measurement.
{"formula": "SrLaPt2As2", "space_group": "P-3m1", "property": "plasma frequency and Fermi velocity", "method": {"name": "r²SCAN", "program": "The DFT code and BoltzTraP2 26.3.1", "known_error": "In our tests on 28 metals, its plasma frequencies missed the measured ones by 13% in the median and were mostly too high, most of all in the magnets Fe and FeSn, at 1.7 and 2.6 times the measured."}, "notes": ["BoltzTraP2 interpolated the bands from 449 irreducible k-points. The sums over the Fermi surface are at 300 K, without spin–orbit coupling. The plasma frequency is Drude's, unscreened. All electrons are taken to have one mean free path λ, which isn't calculated. Correlations that make electrons heavier are left out."], "structure": {"cell": {"a": 4.32, "c": 8.593}, "sites": [["Sr", "1a", 0, 0, 0], ["La", "1b", 0, 0, 0.5], ["Pt", "2d", "1/3", "2/3", 0.2592], ["As", "2d", "1/3", "2/3", 0.7429]], "relaxed_in": "r²SCAN", "starting_structure": "a calculated one from the Alexandria database"}, "values": {"plasma_frequency_eV": 3.63, "rms_fermi_velocity_1e5_m_per_s": 7.52, "resistivity_times_mean_free_path_1e-16_ohm_m2": 28.4, "lowest_plasma_frequency_eV": 0.56, "highest_plasma_frequency_eV": 4.43, "resistivity_times_mean_free_path_along_best_axis_1e-16_ohm_m2": 19.1, "resistivity_times_mean_free_path_along_worst_axis_1e-16_ohm_m2": null}, "ground_state": {"method": "r²SCAN", "program": "dft", "energy_above_hull_meV_per_atom": 0, "magnetic_order": "none"}, "notes_on_the_results": {"notes": ["The plasma frequency is 4.43 eV in the ab plane and 0.56 along c, with a root mean square of 3.63. On their own k-mesh, these sums have 0.21 states per eV and atom at the Fermi level.", "The resistivity times λ is 19.1 × 10⁻¹⁶ Ω m² in the ab plane and 1200 along c, with a harmonic mean of 28.4. A product of over 999 isn't given as a value, since it is only rough, and the k-mesh's noise can make it far too low."]}, "run_times": {"this_property": ["r²SCAN single point with band energies, 2 runs (6 atoms, 405 k-points): 15 s (bands at 69 k-points) and 17 s (bands at 192 k-points) on 4 vCPUs (AMD EPYC).", "r²SCAN single point with band energies, 3 runs (6 atoms, 405 k-points): from 11 s (bands at 449 k-points) to 12 s (bands at 320 k-points) on 16 vCPUs (AMD EPYC), summing to 35 s.", "BoltzTraP2, band interpolation and Boltzmann transport, 3 runs (6 atoms): from 6 s (4 bands, 192 irreducible k-points) to 7 s (5 bands, 449 irreducible k-points) on 4 vCPUs (AMD EPYC), summing to 20 s.", "Together these used 13 vCPU-minutes."]}}